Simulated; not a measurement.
{"formula": "KIn2F8", "space_group": "C2/m", "property": "refractive index and optical absorption", "method": {"name": "r²SCAN by independent particles, moved to HSE06's gap, without excitons, local fields, phonons or spin–orbit coupling", "program": "dft", "known_error": "We have no test on magnets, and in our tests on 54 other crystals with direct gaps over 1.2 eV, it missed the refractive index measured below the gap by 3% on average."}, "notes": ["Spin–orbit coupling, which is left out, may change the gap and this spectrum.", "The onsets share the error of HSE06's gap. We have no test on such magnets, and in our tests on 44 magnetic insulators of 3d metals HSE06 missed the measured gap by 0.7 eV on average.", "Coordinates of k are in the reciprocal axes of the conventional cell.", "The remaining notes are on the crystal's structure and ground state.", "Where the moments lie on non-metals, the gap in r²SCAN can be far narrower than a hybrid functional's.", "r²SCAN can choose the wrong magnetic order, or give one to a crystal that really has none."], "caution": "Some of these results are doubtful; see the notes after them.", "structure": {"cell": {"a": 6.578, "b": 10.677, "c": 4.088, "beta": 94.48}, "sites": [["K", "2a", 0, 0, 0], ["In", "4h", 0, 0.3068, 0.5], ["F", "4g", 0, 0.2611, 0], ["F", "4i", 0.4414, 0, 0.2098], ["F", "8j", 0.198, 0.1378, 0.5303]], "relaxed_in": "r²SCAN", "starting_structure": "a calculated one from the Alexandria database"}, "values": {"refractive_index_at_long_wavelengths": 1.59, "electronic_permittivity": 2.53, "refractive_index_at_589_nm": 1.63, "refractive_index_at_589_nm_by_polarisation": {"along b": 1.53, "at 29° from a": 1.53, "at 24° from c": 1.82}, "birefringence_at_long_wavelengths": 0.233, "birefringence_at_589_nm": 0.298, "abbe_number": 16, "onset_of_direct_absorption_at_1_per_μm_eV": 3.35, "onset_above_band_gap_eV": 0.1, "onset_of_direct_absorption_at_10_per_μm_eV": 3.65, "direct_absorption_at_589_nm_per_μm": 0, "efficiency_of_an_ideal_solar_cell_0.5_μm_thick_by_direct_absorption_percent": 2.0}, "ground_state": {"method": "r²SCAN", "program": "dft", "energy_above_hull_meV_per_atom": 24, "magnetic_order": "ferromagnetic", "kind_of_order_is_decided_in_this_method": false}, "notes_on_the_results": {"notes": ["Every transition is moved up by 1.68 eV, which makes the least direct gap 3.27 eV, as in HSE06. That is also its band gap, to within 0.02 eV.", "The transition across r²SCAN's least direct gap, at the zone-boundary point k = (0, 1, 0.5), is forbidden or nearly so: its Kane energy 2|p|²/m is under 0.01 eV. The first transition at that point whose mean Kane energy is 1 eV or more lies 0.61 eV higher.", "Some polarisation reaches 1 per μm at 3.32 eV, and at 3.48 eV all of them do, a spread of 0.15 eV. The first polarisation lies at 16° from a and the last at 19° from c, 88° apart.", "Up to 10 eV, the mean ε₂, smoothed by 0.1 eV, has a peak of 1.8 at 4.0 eV.", "The shift exceeds the gap that it corrects, so the strength of the absorption near the edge is uncertain. Where that absorption is strong, the index is uncertain too, even at long wavelengths. In a magnet one shift for all transitions is crude, and those within an ion's own shell, which colour many such crystals, are missing.", "The remaining notes are on the crystal's structure and ground state.", "The magnetic order is undecided, since the lowest states are too close to rank with confidence."]}, "run_times": {"this_property": ["HSE06 single point with band energies (11 atoms, 48 k-points, bands at 1 k-point, spin-polarised): 25 s on 16 vCPUs (Intel Xeon).", "r²SCAN single point with independent-particle optics (11 atoms, 288 k-points, 78 bands, k·p interpolation between the k-points, spin-polarised): 45 s on 16 vCPUs (Intel Xeon).", "r²SCAN single point with independent-particle optics (11 atoms, 288 k-points, 1 k-point for the optics, 16 empty bands, spin-polarised): 39 s on 16 vCPUs (Intel Xeon).", "Together these used 29 vCPU-minutes."]}}